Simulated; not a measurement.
{"formula": "SrRhZn2Ga", "space_group": "P4/mmm", "property": "plasma frequency and Fermi velocity", "method": {"name": "r²SCAN", "program": "The DFT code and BoltzTraP2 26.3.1", "known_error": "In our tests on 28 metals, its plasma frequencies missed the measured ones by 13% in the median and were mostly too high, most of all in the magnets Fe and FeSn, at 1.7 and 2.6 times the measured."}, "notes": ["BoltzTraP2 interpolated the bands from 16575 irreducible k-points. The sums over the Fermi surface are at 300 K, without spin–orbit coupling. The plasma frequency is Drude's, unscreened. All electrons are taken to have one mean free path λ, which isn't calculated. Correlations that make electrons heavier are left out."], "structure": {"cell": {"a": 4.824, "c": 4.713}, "sites": [["Sr", "1a", 0, 0, 0], ["Rh", "1d", 0.5, 0.5, 0.5], ["Zn", "2e", 0, 0.5, 0.5], ["Ga", "1c", 0.5, 0.5, 0]], "relaxed_in": "r²SCAN", "starting_structure": "a calculated one from the Alexandria database"}, "values": {"plasma_frequency_eV": 3.1, "rms_fermi_velocity_1e5_m_per_s": 4.76, "resistivity_times_mean_free_path_1e-16_ohm_m2": 28.5, "lowest_plasma_frequency_eV": 3.0, "highest_plasma_frequency_eV": 3.31, "resistivity_times_mean_free_path_along_best_axis_1e-16_ohm_m2": 25.5, "resistivity_times_mean_free_path_along_worst_axis_1e-16_ohm_m2": 30.2}, "ground_state": {"method": "r²SCAN", "program": "dft", "energy_above_hull_meV_per_atom": 81, "magnetic_order": "none"}, "notes_on_the_results": {"notes": ["The plasma frequency is 3.00 eV in the ab plane and 3.31 along c, with a root mean square of 3.10. On their own k-mesh, these sums have 0.36 states per eV and atom at the Fermi level.", "The resistivity times λ is 30.2 × 10⁻¹⁶ Ω m² in the ab plane and 25.5 along c, with a harmonic mean of 28.5."]}, "run_times": {"this_property": ["r²SCAN single point with band energies, 8 runs (5 atoms, 384 k-points): from 12 s (bands at 75 k-points) to 42 s (bands at 320 k-points) on 4 vCPUs (Intel Xeon), summing to 3.6 min.", "r²SCAN single point with band energies, 13 runs (5 atoms, 384 k-points): from 6 s (bands at 1,470 k-points) to 20 s (bands at 2,667 k-points) on 16 vCPUs (AMD EPYC), summing to 3.1 min.", "BoltzTraP2, band interpolation and Boltzmann transport, 5 runs (5 atoms): from 5 s (3 bands, 75 irreducible k-points) to 69 s (4 bands, 2,940 irreducible k-points) on 4 vCPUs (AMD EPYC), summing to 1.7 min.", "BoltzTraP2, band interpolation and Boltzmann transport, 2 runs (5 atoms, 4 bands): 6.9 min (8,000 irreducible k-points) and 27 min (16,575 irreducible k-points) on 32 vCPUs.", "Together these used 19 vCPU-hours."]}}